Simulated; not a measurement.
{"formula": "CaHfAu4", "space_group": "P4/mmm", "property": "optical response and colour of a metal", "method": {"name": "r²SCAN", "program": "dft", "known_error": "In our tests on 21 metals, its reflectance near 633 nm missed the measured one by 4 percentage points in the median, but by 19 to 28 in copper, TiN and AuAl₂, and in an earlier test by 38 in VN."}, "notes": ["The spectrum is that of independent particles, without local fields or spin–orbit coupling. The free electrons' damping isn't calculated, but taken as 0.1 eV. The transitions between bands are smeared by 0.1 eV, and their lifetimes, which would smooth peaks and dips, are left out.", "A reflectance is a flat surface's at normal incidence, and the colour is that of its mirror reflection in daylight. They and ε are means over polarisations. The film is free-standing and has that mean ε, and the sunlight is AM1.5G. The sphere is far smaller than the wavelength, and a value for a range is a mean over photon energy. The dip is the lowest clear local minimum from 390 to 750 nm, and its place is only rough.", "r²SCAN puts the filled d bands of Au too high, so any transitions from them begin too low, in a true metal by some tenths of an eV.", "The lowest plasmon is taken as the first energy at which ε₁ rises through zero with an ε₂ under 2, or under 5 if that zero is sharp. The strongest peak of energy loss can lie far higher. Over 8 eV ε₁ often grazes zero, so the plasmon can be many eV wide, and another zero could have counted. Its energy hasn't been tested against measurement."], "values": {"unscreened_plasma_energy_of_free_electrons_eV": 3.95, "least_unscreened_plasma_energy_over_polarisations_eV": 3.07, "polarisation_of_plasmon_and_onset": "across c", "lowest_plasmon_eV": 10.52, "interband_onset_eV": null, "reflectance_percent": {"450 nm": 46, "550 nm": 38, "633 nm": 49, "650 nm": 52}, "permittivity_at_633_nm": {"ε1": -1.5, "ε2": 13}, "dip_in_reflectance": {"wavelength_nm": 530, "reflectance_percent": 38}, "interband_ε2": {"0.5 eV": 40, "0.75 eV": 26, "1 eV": 22, "1.25 eV": 23, "1.5 eV": 25, "2 eV": 12, "3 eV": 9.6, "5 eV": 9.8}, "plasmonic_quality_−ε1/ε2_at_633_nm": 0.12, "colour_CIELAB": {"L*": 70, "a*": 9, "b*": -4, "C*": 10}, "sunlight_absorbed_by_an_opaque_piece_percent": 48, "daylight_through_a_10_nm_film_percent": 37, "width_of_hyperbolic_range_eV": 0.0, "absorption_of_a_small_sphere_in_water_um2_per_um3": {"400 to 700 nm": 18, "700 to 1350 nm": 6.0}, "mean_interband_ε2_from_800_to_2500_nm": 26}, "structure": {"cell": {"a": 3.621, "c": 8.943}, "sites": [["Ca", "1a", 0, 0, 0], ["Hf", "1d", 0.5, 0.5, 0.5], ["Au", "2g", 0, 0, 0.3425], ["Au", "2h", 0.5, 0.5, 0.177]], "relaxed_in": "r²SCAN", "starting_structure": "a calculated one from the Alexandria database"}, "ground_state": {"method": "r²SCAN", "program": "dft", "energy_above_hull_meV_per_atom": 50, "magnetic_order": "none"}, "notes_on_the_results": {"notes": ["The free electrons' plasma energy is 3.95 eV (4.3 across c and 3.1 along c). The plasmon is given for light polarised across c, where the crystal conducts best. That polarisation's ε₁ first rises through zero at 0.88 eV, but with an ε₂ of 22 that is too damped to count as a plasmon. The lowest zero that is sharp, or has little loss, is the plasmon at 10.52 eV.", "Up to 8 eV, the mean ε₂ of the transitions between bands has local peaks of 14 at 2.7 eV and 13 at 4.0 eV. For light polarised across c, the ε₂ of the transitions between bands is already over 1 at 0.3 eV, the lowest energy that is looked at, so no onset is given. A clear window, in which it stays under 1 just above the plasmon, is looked for only where the plasmon lies under 5 eV.", "At 633 nm, by axis, ε is −2.9 + 12i across c and 1.3 + 15i along c. Depending on the polarisation, it reflects 51% across c and 47% along c, a contrast of 4 points.", "Between 0.5 and 5 eV, a small sphere of it in water absorbs with its most prominent peak at 3.04 eV, where its cross-section for each volume is 30 μm² per μm³ and ε is 1.1 + 8.1i for the polarisation that absorbs most. By 5 eV that cross-section has risen further, to 53. The sphere's plasmon needs ε₁ near −3.5 and a small ε₂.", "From 1.47 eV to 2.14 eV, ε₁ is negative for one polarisation and positive for another, and that is the widest of several such stretches. But to count as hyperbolic it has to be larger in size than ε₂ in both, and no such range is 0.05 eV wide. Within that stretch it comes nearest at 2.02 eV, where ε is −2.0 + 11i across c and 2.6 + 14i along c."]}, "run_times": {"this_property": ["r²SCAN single point with independent-particle optics (6 atoms, 486 k-points, 102 bands, k·p interpolation between the k-points): 46 s on 4 vCPUs (AMD EPYC)."]}}